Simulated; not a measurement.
{"formula": "Ru2TiSn", "space_group": "P4/mmm", "property": "relaxed structure and formation energy", "method": {"name": "r²SCAN", "program": "dft", "known_error": "On alloys and other crystals with few anions or none in our tests, it missed measured formation enthalpies by 0.05 eV per atom and volumes by 1.5% on average. Its competing phases and elements may have used any of our builds. Put on one zero, their energies agreed within 0.13 meV per atom in nine of ten, but about one magnetic run in fifty ended in another state."}, "notes": ["A learned potential took the relaxation's first steps, and DFT finished it. No distortion of lower symmetry was looked for, except any that an order of spins or orbitals brings, so the crystal may be unstable against one.", "The values with spin–orbit coupling rest on a further run, with no atom moved. All the others leave it out.", "The hull is built from a list of measured and predicted phases of these elements, in the same method. Most of those were relaxed by a learned potential and then loosely by DFT, which in a few left the potential's cell as it was.", "In our tests the cohesive energies of 22 transition metals missed by 0.4 eV per atom on average, and a compound carries its elements' errors in proportion.", "The states at the Fermi level are averaged over about 0.1 eV.", "The formation energy is relative to hcp Ru, ω-Ti (lower in r²SCAN than its usual form) and grey Sn.", "r²SCAN puts grey tin, the reference for Sn, about 0.1 eV per atom too far below white tin, the metal (against the real difference in Mehl et al., arXiv:2010.07168). So a metal's formation energy can be about 0.1 eV too high for each Sn atom, as our fit to measured intermetallics also finds, with a wide scatter. That changes its energy above the hull only where elemental Sn is a competing phase."], "structure": {"cell": {"a": 4.381, "c": 3.193}, "sites": [["Ru", "2e", 0, 0.5, 0.5], ["Ti", "1a", 0, 0, 0], ["Sn", "1c", 0.5, 0.5, 0]], "relaxed_in": "r²SCAN", "before_relaxation": {"source": "a calculated one from the Open Quantum Materials Database", "space_group": "P4/mmm", "cell": {"a": 4.405, "c": 3.217}, "sites": [["Ru", "2e", 0, 0.5, 0.5], ["Ti", "1a", 0, 0, 0], ["Sn", "1c", 0.5, 0.5, 0]]}}, "values": {"formation_energy_eV_per_atom": -0.56, "energy_above_hull_meV_per_atom": 88, "cohesive_energy_eV_per_atom": 5.69, "band_gap_eV": 0.0, "states_at_fermi_level_per_eV_per_atom": 0.02, "unenhanced_sommerfeld_coefficient_mJ_per_K2_per_mol_of_atoms": 0.05, "density_g_per_cm3": 9.99, "volume_Å3_per_atom": 15.33, "magnetic_order": "none", "formation_energy_with_spin_orbit_eV_per_atom": -0.556, "band_gap_with_spin_orbit_eV": 0.0, "states_at_fermi_level_with_spin_orbit_per_eV_per_atom": 0.02, "dimensions_of_bonding": 3, "is_polar": false, "nearest_neighbours_Å": {"Ru–Sn": 2.71, "Ru–Ti": 2.71}, "neighbours": {"Ru": "4 Ti at 2.71 Å, 4 Sn at 2.71 Å and 6 Ru (4 at 3.10 and 2 at 3.19 Å)", "Ti": "8 Ru at 2.71 Å, 4 Sn at 3.10 Å and 2 Ti at 3.19 Å", "Sn": "8 Ru at 2.71 Å, 4 Ti at 3.10 Å and 2 Sn at 3.19 Å"}, "lowest_mixture_of_other_formulas": [{"formula": "Ti5Ru6Sn", "space_group": "Immm", "share_of_atoms": 0.6, "formation_energy_eV_per_atom": -0.767, "structure_is_by_analogy": true}, {"formula": "Ru2Sn3", "space_group": "P-4c2", "share_of_atoms": 0.333, "formation_energy_eV_per_atom": -0.151, "structure_is_from": "the Materials Project"}, {"formula": "Ru", "share_of_atoms": 0.067}], "energy_above_that_mixture_meV_per_atom": -49}, "notes_on_the_results": {"notes": ["The crystal lies 88 meV per atom above another structure of this formula, one from the Materials Project in space group Fm-3m. That structure has a formation energy of −0.648 eV per atom and 15.3 Å³ per atom, and is listed with 4 atoms in its primitive cell. On its own mesh of k-points, that structure's gap is 0.1 eV in r²SCAN (a full calculation, which looks between those k-points, may find it up to 1 eV narrower, or closed).", "No lower state came from starting with parallel spins.", "It has no gap, as the valence and conduction bands overlap, by at least 0.35 eV.", "With spin–orbit coupling it has no gap, as the valence and conduction bands overlap by at least 0.34 eV. Without it there is none, as they overlap by at least 0.35 eV. The two overlaps come from different k-points, so a change in them needn't all be the coupling's."]}, "run_times": {"relaxation_and_ground_state": ["The learned potential PET-MAD, first guess at the structure, which DFT may not use (4 atoms): 12 s on 4 vCPUs (AMD EPYC).", "r²SCAN single point, 4 runs (4 atoms): from 5 s (504 k-points, light settings) to 8 s (504 k-points, spin-polarised, light settings) on 4 vCPUs (AMD EPYC), summing to 27 s.", "r²SCAN relaxation (4 atoms, 588 k-points, 5 steps): 12 s on 4 vCPUs (AMD EPYC).", "r²SCAN relaxation (4 atoms, 3,388 k-points, 4 steps): 10 s on 16 vCPUs (AMD EPYC).", "r²SCAN single point with band energies, 3 runs (4 atoms, 700 k-points): from 6 s (bands at 13 k-points) to 10 s (bands at 328 k-points) on 4 vCPUs (AMD EPYC), summing to 24 s.", "r²SCAN single point with band energies (4 atoms, 700 k-points, bands at 1,009 k-points): 6 s on 16 vCPUs (AMD EPYC).", "r²SCAN single point with density of states (4 atoms, 2,662 k-points): 13 s on 4 vCPUs (AMD EPYC).", "r²SCAN+SOC single point with density of states (4 atoms, 2,662 k-points): 23 s on 16 vCPUs (AMD EPYC).", "r²SCAN+SOC single point with band energies (4 atoms, 2,662 k-points, bands at 11 k-points): 13 s on 16 vCPUs (AMD EPYC).", "Together these used 20 vCPU-minutes."]}}